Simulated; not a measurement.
{"title": "I• taking H from (*C)₃SiH, on 4H-SiC(0001), with one H on each top Si atom", "sort": "abstraction by a radical", "process": "chemical etching, by neutral molecules or atoms in a vacuum, with no ions, light or solvent", "equation": "(*C)₃SiH + I(g) → (*C)₃Si• + HI(g)", "notation": "A star marks an atom that is bound to the rest of the solid, a dot a dangling bond, and (g) one molecule or atom in the gas.", "surface": "4H-SiC(0001), with one H on each top Si atom.", "molecules": ["I, iodine atom"], "series": [{"series": "A radical takes an atom from the surface (the surface: 4H-SiC(0001), with one H on each top Si atom; the site: 1; the bond: to H; the atom's end groups: H; the atom's bonds to the solid: 3)", "what_changes": "the etchant", "here": "I"}, {"series": "A radical takes an atom from the surface (the etchant: I; the atom's end groups: H; the atom's bonds to the solid: 3; the kind of bond: an end group's)", "what_changes": "the surface and its site", "here": "4H-SiC(0001), with one H on each top Si atom; site 1; (*C)₃SiH; bond to H"}], "method": {"slab": "The slab was cut from the bulk crystal, with 4 bilayers and an H-capped back. The lowest bilayer and its H are held. For this record DFT relaxed all but the 36 held atoms of the slab's 120 (Si₄₈C₄₈H₂₄), in a periodic cell of 10.65 by 10.65 Å at 120° (0.98 nm²) that is 27.5 Å high. The cell's sides and the held atoms' places were set beforehand, with our DFT code, another plane-wave PAW code.", "dft": "Plane-wave PAW DFT in VASP 6.6.1, with a cutoff of 500 eV, the Γ point alone, Gaussian smearing of 0.01 eV and a dipole correction. Each gas is one molecule in a box, at the same cutoff. The PAW datasets are VASP's C_GW_new, H_GW, I and Si, whose projectors are applied in real space on slabs. Structures were converged on r²SCAN+rVV10's own forces, to 0.03 eV/Å unless a doubt says otherwise, by our optimiser, in which a learned potential only chooses the next point. Each energy is then a single point from a fresh start, with its total moment held at a whole number. Where a closed shell on a slab had orbitals that polarise easily, or a narrow gap, a start with opposed moments was tried too, and a triplet if that won, if the gap was narrow or, in r²SCAN+rVV10, if one atom had filled and empty levels close together. A molecule with a small gap was tried at other total moments. Other methods began from r²SCAN+rVV10's moments, and on a slab kept an open shell's total. The lowest state is given, and that search can miss a lower one. The values in HSE06-D3(BJ), rev-vdW-DF2 and RPBE are such single points on r²SCAN+rVV10's structures, and not those methods' own minima or saddles. RPBE has no dispersion term, so can put a state that dispersion binds, as it does a large adsorbed molecule, far too high. Short launches in RPBE start each run, seed its spins, and print the charges of r²SCAN+rVV10's orbitals, which they then hold still. Their energies and forces, of which VASP can warn, aren't used. HSE06's exact exchange is on VASP's coarser grid (PRECFOCK = Fast), which by an estimate puts about 1% of such cases off by 0.02 to 0.05 eV, or over 10% of a small value.", "search": "Paths were searched with the potential PET-MAD (PET-MAD-S 1.6, learned from r²SCAN without spin), with D3(BJ) added. From 1 choice of reacting atoms it relaxed 80 poses with the bonds half made, tried to climb from 2 of them to saddles, and drove the bonds from 10 other starts, and found 9 paths, repeats included. One of the lowest paths was then tried in DFT. A lower path, or another reaction altogether, may exist. Any barrier between the gas and the path's start wasn't searched for in DFT. Beside those counts, a second search from 22 new starts, with another learned potential, offered DFT no further path. The lowest product was also sought by a second search, from new starts.", "clusters": "A value “on a cluster” is the slab's in HSE06-D3(BJ), plus the named method's less HSE06-D3(BJ)'s on C3H10ISi, which is cut from each structure around the reacting atoms, with H on its 9 cut bonds. A gas is its own cluster. Those runs are PySCF's, all-electron and scalar-relativistic (X2C), with density fitting and no counterpoise correction. The functionals are in x2c-TZVPPall with added diffuse functions, and the VV10 and rVV10 terms are evaluated on densities that were converged without them. CCSD(T) is on restricted Hartree–Fock orbitals in x2c-TZVPPall, with a frozen core, and without the empty natural orbitals that MP2 and HSE06 hardly fill. MP2 adds those orbitals and the step to x2c-QZVPPall with diffuse functions, without extrapolating. Whatever the cluster leaves out, such as most of a molecule's binding by dispersion, stays the hybrid's. As a test of the cut, the change from r²SCAN+rVV10 to HSE06-D3(BJ) in the reaction energy differs by 0.03 eV between cluster and slab, or 5% of that value. In six steps of deposition, ωB97M-V's values on a cluster lay a mean 0.07 eV (6%) from its values on the whole slab in our DFT code, mostly binding more, and 0.19 eV (25%) for one adsorption.", "zero_point_terms": "They are harmonic, from the vibrations of 6 atoms at and around the reacting bonds, with all the others held. DFT's are from central differences of 0.03 Å, which soften the turning of an X–H, so that a free H₂'s or HF's reads up to about 200i cm⁻¹. "}, "known_errors": ["For five abstractions of H from silanes and germane by H or Br atoms in the gas, whose measured activation energies are 0.03 to 0.22 eV, r²SCAN+rVV10 and HSE06-D3(BJ) gave no barrier, and CCSD(T) on r²SCAN+rVV10's paths was 67% too low, so all missed our mark. These checks, and any counts of repeated searches, are from calculations in our DFT code, another code. The quickest 26 of 28 steps that were searched afresh in both codes had the same sort of outcome, though in one a search found only a part of the path. Their r²SCAN+rVV10 barriers and other energies differed by a mean 0.018 eV (under 2%), and by at most 0.05 eV but for two reaction energies (0.13 and 0.28 eV), whose searches probably found different products. The other 2 weren't compared.", "In a random 44 steps with a whole barrier, a harder search from another seed moved that by a mean 0.04 eV (3%), and lowered no highest saddle by over 0.05 eV, but in two it found only a barrier 0.3 or 0.5 eV (5 or 48%) higher. Of eight with a partial or stray path, it lowered one by 1.05 eV (75% of those barriers' mean). Of 11 with no barrier, it gave a saddle in one. ", "Energies are electronic ones, extrapolated to no smearing, with no zero-point, thermal or entropy terms and no spin–orbit coupling. They hold for this slab and coverage, and the slab's size wasn't varied for this case."], "doubts": ["Semilocal DFT spreads an unpaired electron too widely, which usually lowers a radical's barriers, and can remove them.", "Spin–orbit coupling is left out. It lowers a free halogen atom more than a bound one, so energies from the gas are too low, slightly for Cl and most for I."], "reacting_bonds": {"mechanism_searched": "The radical takes H from Si, and leaves with it.", "site_and_mechanism": "directly", "bonds_to_form": ["I121–H109"], "bonds_to_break": ["Si85–H109"]}, "outcome": "No saddle was found. The atoms were dragged into the product's bonding, and fell out of it when they were let go. So as far as it was followed, the step needs only the rise to the products apart. The rest of the way to the gas wasn't calculated.", "values": [{"quantity": "rise with no saddle", "definition": "The energy of the products apart less that of the path's start. r²SCAN+rVV10 found no saddle on the way. The other methods didn't test for one.", "eV": {"r²SCAN+rVV10": 0.91, "CCSD(T) on a cluster": 0.99, "HSE06-D3(BJ)": 1.06, "rev-vdW-DF2": 0.93, "RPBE": 0.49, "ωB97M-V on a cluster": 1.13}, "agreement": "The slab's 3 methods with dispersion span 0.15 eV, or 16% of r²SCAN+rVV10's value.", "zero_point_term_to_add_eV": {"r²SCAN+rVV10": -0.06}}, {"quantity": "adsorption energy", "definition": "The energy of the path's start less that of the reactants apart. It's negative where the gas binds, before it reacts. Only places near the reacting sites were searched.", "eV": {"r²SCAN+rVV10": -0.39, "CCSD(T) on a cluster": -0.24, "HSE06-D3(BJ)": -0.49, "rev-vdW-DF2": -0.45, "RPBE": -0.08, "ωB97M-V on a cluster": -0.28}, "agreement": "The slab's 3 methods with dispersion agree on the sign, and span 0.10 eV, or 26% of r²SCAN+rVV10's value. RPBE, without dispersion, has the same sign as r²SCAN+rVV10.", "zero_point_term_to_add_eV": {"r²SCAN+rVV10": -0.03}}, {"quantity": "reaction energy", "definition": "The energy of the products apart less that of the reactants apart. It's negative where the step releases energy. The surface after was relaxed from this path's end, and may not be in its lowest form.", "eV": {"r²SCAN+rVV10": 0.52, "CCSD(T) on a cluster": 0.74, "HSE06-D3(BJ)": 0.57, "rev-vdW-DF2": 0.47, "RPBE": 0.41, "ωB97M-V on a cluster": 0.85}, "agreement": "The slab's 3 methods with dispersion agree on the sign, and span 0.10 eV, or 19% of r²SCAN+rVV10's value. RPBE, without dispersion, has the same sign as r²SCAN+rVV10.", "zero_point_term_to_add_eV": {"r²SCAN+rVV10": -0.09}}], "notes": ["A separate search over sites and conformers found no product of this equation alone that lies more than 0.05 eV below this path's."], "states": {"about": "All of these are r²SCAN+rVV10's, unless a key names another method. An atom's number is its place in the cell, and a bonded neighbour is any atom within about 1.3 times the sum of the covalent radii, which at a saddle can be a mere contact. Energies count from the surface before the step, with any arriving gas far away. Stiff vibrations are the harmonic ones above 1300 cm⁻¹, of the atoms around the reacting bonds alone. An atom's moment is that within its Voronoi cell. A slab's gap and edges are those of the whole thin slab at its k-points, surface states and underside included, so they aren't the material's own. Where a molecule has no bound empty level, its LUMO is a state of its box. The dipole is the whole cell's, and is positive where its positive end is on top. Bader's charges are from VASP's smooth valence density, in basins that critic2 found, and in tests lay up to 0.23 e from those of our DFT code (about 6% of Si's, and 10% of H's). ", "in_order": [{"state": "the surface before the step", "is": "a minimum", "lengths_Å": {"Si85–H109": 1.49}, "stiff_vibrations_per_cm": [2177], "bonded_neighbours_Å": {"Si85": "H109 1.49, C82 1.88, C83 1.88, C73 1.88", "H109": "Si85 1.49"}, "bader_charges_e": {"Si85": 2.73, "H109": -0.65}, "gap_eV": {"r²SCAN+rVV10": 2.84, "HSE06-D3(BJ)": 3.44}, "band_edges_from_the_vacuum_eV": {"r²SCAN+rVV10": {"highest_filled": -6.13, "lowest_empty": -3.29}, "HSE06-D3(BJ)": {"highest_filled": -6.51, "lowest_empty": -3.07}}, "dipole_e_Å": -1.04}, {"state": "the arriving gas", "is": "an atom of I", "bonded_neighbours_Å": {"I121": "none"}, "bader_charges_e": {"I121": 0.0}, "moments_muB": {"molecule": 1.0, "I121": 1.0}}, {"state": "the path's start", "is": "a minimum", "energy_eV": -0.39, "lengths_Å": {"I121–H109": 2.16, "Si85–H109": 1.55}, "stiff_vibrations_per_cm": [1684], "bonded_neighbours_Å": {"Si85": "H109 1.55, C82 1.87, C83 1.87, C73 1.87", "H109": "Si85 1.55", "I121": "none"}, "bader_charges_e": {"Si85": 2.68, "H109": -0.54, "I121": -0.14}, "moments_muB": {"cell": 1.0, "I121": 0.66, "H109": 0.17}, "gap_eV": {"r²SCAN+rVV10": 1.26, "HSE06-D3(BJ)": 1.88}, "dipole_e_Å": -1.32}, {"state": "the path's end", "is": "no minimum, but the point to which the atoms were dragged", "energy_eV": 0.35, "lengths_Å": {"I121–H109": 1.62, "Si85–H109": 3.28}}, {"state": "the surface after the step", "is": "a minimum", "bonded_neighbours_Å": {"Si85": "C73 1.88, C83 1.88, C82 1.88"}, "bader_charges_e": {"Si85": 2.06}, "moments_muB": {"cell": 1.0, "Si85": 0.64}, "gap_eV": {"r²SCAN+rVV10": 1.74, "HSE06-D3(BJ)": 2.21}, "band_edges_from_the_vacuum_eV": {"r²SCAN+rVV10": {"highest_filled": -5.37, "lowest_empty": -3.63}, "HSE06-D3(BJ)": {"highest_filled": -5.64, "lowest_empty": -3.43}}, "dipole_e_Å": -1.05}, {"state": "the leaving gas", "is": "a molecule of HI", "lengths_Å": {"I121–H109": 1.61}, "stiff_vibrations_per_cm": [2344], "bonded_neighbours_Å": {"H109": "I121 1.61", "I121": "H109 1.61"}, "bader_charges_e": {"H109": -0.04, "I121": 0.04}, "homo_lumo_gap_eV": {"r²SCAN+rVV10": 5.61, "HSE06-D3(BJ)": 6.19}}]}, "structures": {"about": "Positions in Å of the reacting groups and the atoms that hold them, with the vacuum along +z. The minima and saddles are r²SCAN+rVV10's. The slab is periodic in its plane, so two bonded atoms may be printed a cell apart.", "the path's start": "C73 -0.88 4.61 14.65; C82 -3.55 3.07 14.65; C83 -3.55 6.15 14.65; Si85 -2.66 4.61 15.21; H109 -2.66 4.61 16.76; I121 -2.83 4.62 18.91", "the surface after the step": "C73 -0.88 4.61 14.65; C82 -3.55 3.07 14.65; C83 -3.55 6.16 14.65; Si85 -2.66 4.61 15.25"}, "notes_on_the_results": {"doubts": ["It ends on a hexagonally stacked bilayer, which is one of this polytype's two sorts of terrace."]}, "run_times": ["search for the step's paths with the learned potential PET-MAD and D3(BJ) (121 atoms): 439 s on 16 vCPUs (AMD EPYC).", "starts for a second search with the learned potential PET-MAD and D3(BJ) (121 atoms): 137 s on 8 vCPUs (AMD EPYC).", "searches for saddles and their ends with a learned potential, and not DFT (121 atoms): 20 s on one shared H100.", "search for the lowest product with the learned potential PET-MAD and D3(BJ) (121 atoms): 141 s on 16 vCPUs (Intel Xeon).", "first guesses at the step's saddles with the learned potential PET-MAD and D3(BJ) (121 atoms): 144 s on 16 vCPUs (AMD EPYC).", "relaxations with a learned potential, and not DFT (119 atoms): 8 s on one shared H100.", "checks of the proposed structures with the learned potential PET-MAD and D3(BJ) (121 atoms): 36 s on 8 vCPUs (Intel Xeon).", "single points of a molecule or a capped cluster in HSE06-D3(BJ), ωB97M-V, r²SCAN+rVV10, in a triple-zeta basis, in PySCF, 5 runs (1 to 15 atoms): 13 to 288 s each on 8 vCPUs (AMD EPYC, Intel Xeon).", "CCSD(T) of a molecule or a capped cluster in a triple-zeta basis, with MP2 in a quadruple-zeta one, in PySCF, 3 runs (1 to 14 atoms): 12 to 70 s each on 8 vCPUs (AMD EPYC, Intel Xeon).", "CCSD(T) of a molecule or a capped cluster in a triple-zeta basis, with MP2 in a quadruple-zeta one, in PySCF, 2 runs (13 to 15 atoms): 161 to 1,033 s each on 16 vCPUs (Intel Xeon)."]}